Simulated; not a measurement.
{"formula": "Sc3CoAl5", "space_group": "Amm2", "property": "Bader charges", "method": {"name": "r²SCAN, with Bader's analysis of the density", "program": "our DFT code", "known_error": "In our tests on over 100 crystals, our DFT code's and VASP's mean charges of an element differed by 0.01 e in the median, and by about 0.3 e at most, in perchlorates, where our DFT code's match a calculation with all the electrons."}, "notes": ["Sites are numbered by element in the order of the structure's list, and are given only where an element's atoms differ by 0.05 e or more.", "A Bader charge is not an oxidation state: in a salt it's usually smaller, and in an alloy it also counts how the atoms share the space.", "Our own script averages the atoms' charges, and gives any maximum of the density on a bond between two like atoms of a non-metal or metalloid to those atoms.", "Electrons between the atoms, as in an electride, count as an atom's unless the density has a maximum there.", "The remaining notes are on the crystal's structure and ground state.", "r²SCAN puts the magnetic metals Cr, Fe and Co too low in energy beside many of their compounds, so one that has been made can seem unstable, most of all where that element is among its competing phases."], "values": {"mean_charges_e": {"Sc": 1.4, "Co": -3.71, "Al": -0.1}, "charges_of_unlike_sites_e": {"Sc1": 1.45, "Sc2": 1.37, "Al1": 0.72, "Al2": 0.06, "Al3": -0.66}, "mean_basin_volumes_Å3": {"Sc": 12.3, "Co": 29.5, "Al": 18.4}}, "structure": {"cell": {"a": 4.239, "b": 11.832, "c": 6.305}, "sites": [["Sc", "2a", 0, 0, 0], ["Sc", "4d", 0, 0.2235, 0.3467], ["Co", "2b", 0.5, 0, 0.3285], ["Al", "2a", 0, 0, 0.4958], ["Al", "4e", 0.5, 0.1224, 0.6461], ["Al", "4e", 0.5, 0.1518, 0.0756]], "relaxed_in": "r²SCAN", "starting_structure": "a guess, made by putting other elements into another crystal's structure, and relaxing or resizing it with learned potentials"}, "ground_state": {"method": "r²SCAN", "program": "our DFT code", "energy_above_hull_meV_per_atom": 51, "magnetic_order": "none"}, "run_times": {"this_property": ["Our DFT code, r²SCAN single point with Bader charges (9 atoms, 576 k-points): 42 s on 4 vCPUs (AMD EPYC)."]}}